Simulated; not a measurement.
{"material": "amorphous Sb₅₆Se₄₄", "family": "infrared chalcogenide glasses", "design": {"base": "Se", "second": "Sb", "second_percent": 56, "third": null, "third_percent": 0, "fourth": null, "fourth_percent": 0}, "nominal_atomic_percent": {"Sb": 56.0, "Se": 44.0}, "method": "A learned potential (a NEP) cooled 6 melts of about 100 atoms (starting temperature 1200 K) at 0.7 K/ps, under 0.3 GPa, and another, PET-MAD, annealed them. r²SCAN+rVV10 then relaxed each glass's atoms and volume at 0 K. The melts were cooled under a load, which was chosen to bring six trial glasses near their measured densities. So fast a quench leaves more disorder than a real glass has, and the composition may really crystallise or unmix. VASP then calculated the cells in r²SCAN+rVV10 at one k-point, without spin. A cell counts as relaxed if no force is over 0.15 eV/Å. A learned potential proposes how the ions follow a strain or a field, and directions in which it slides are pinned. That can leave one cell's modulus a fifth too high. The moduli are Voigt's averages, an upper bound. Neighbours are counted within 0.4 Å of the sum of their covalent radii but not across four-membered rings, and their means are over the atoms. The mean bond length averages each kind of bond's median. The formation energy is from the elements' crystals and molecules, whose runs had their own cutoff and k-meshes, with no correction. The electrons' responses are plain r²SCAN's. The spectrum is of independent electrons on a finer mesh, with the empty bands raised by HSE06's shift. Tauc's line is fitted where α is 100,000 to 400,000 per cm. The index is at 1550 nm, from that spectrum alone. The index leaves out the defects' absorption, below the Tauc gap or under 0.25 eV in r²SCAN. A nearly gapless cell's index can be a fifth from the others'.", "check_against_measurements": {"summary": "Against measurements on chalcogenide films and glasses, this method's mean error, and its root-mean-square error in a change, were: density 3% low and 4% (32 cases, and 1 with no value); Young's modulus 14% low and 20% (32 cases); index 7% high and 11% (18 cases); dielectric constant κ 4% high and 24% (8 cases, and 2 with no value); Tauc gap 22% low and 29% (27 cases). Over amorphous materials of all sorts, they were 1% high and 2% for 50 bond lengths, and 1% high and 13% for 53 coordination numbers. Between like materials the Tauc gap did no better than predicting no change. There were too few cases to judge dielectric constant κ. No formation energy or thermal conductivity was compared.", "properties": {"density": {"bar": "met", "least_change_taken_as_resolved": "10%"}, "Young's modulus": {"bar": "missed, with an error in a change of 20%, against a bar of 13% and 44% for predicting no change", "least_change_taken_as_resolved": "22%"}, "refractive index": {"bar": "missed, with an error in a change of 11%, against a bar of 3.5% and 22% for predicting no change", "least_change_taken_as_resolved": "13%"}, "mean bond length": {"bar": "missed, with an error in a change of 2.7% among films, against a bar of 2% and 22% for predicting no change", "least_change_taken_as_resolved": "4%"}, "mean coordination number": {"bar": "missed, with an error in a change of 13% (15% among films), against a bar of 10% and 69% for predicting no change", "least_change_taken_as_resolved": "17%"}}, "failed": {"Tauc gap, between like materials": "an error in a change of 29%, against a bar of 9% and 24% for predicting no change"}}, "density_g_per_cm3": {"mean": 5.541, "standard_error": 0.021, "cells": 6}, "youngs_modulus_gpa": null, "refractive_index": null, "static_dielectric_constant": {"mean": 31.048, "standard_error": 1.015, "cells": 2}, "tauc_gap_ev": {"mean": 0.783, "standard_error": 0.044, "cells": 4}, "mean_coordination": {"mean": 2.7, "standard_error": 0.029, "cells": 6}, "mean_bond_length_angstrom": {"mean": 2.73, "standard_error": 0.002, "cells": 6}, "formation_energy_ev_per_atom": {"mean": -0.091, "standard_error": 0.002, "cells": 6}, "reuss_lower_bound_on_youngs_modulus_gpa": null, "neighbours": {"Sb": {"Sb": {"number": 1.47, "median_distance_angstrom": 2.918}, "Se": {"number": 1.676, "median_distance_angstrom": 2.648}}, "Se": {"Sb": {"number": 2.133, "median_distance_angstrom": 2.648}}}, "spectrum": {"note": "Near and below the gap it includes the defect states that so fast a quench leaves. There one cell's transition can dominate, and so coarse a mesh can exaggerate it. Points that those lowest transitions dominate are left out.", "photon_energy_ev": [0.8, 1.3, 1.8, 2.3, 2.8, 3.3, 3.8], "epsilon_2": [1.711, 6.283, 11.79, 15.527, 17.672, 17.139, 15.733]}, "each_cells_hse06_gap_between_levels_at_gamma_ev": [0.552, 0.986, 0.625, 1.017], "hse06_shift_of_the_spectrum_ev": 0.293, "each_cells_refractive_index": [null, 4.107, 4.357, 4.037], "notes_on_the_results": {"why_null": "Values of refractive_index and each_cells_refractive_index that aren't known to be sound are left out. Values of youngs_modulus_gpa and reuss_lower_bound_on_youngs_modulus_gpa that aren't known to be sound are left out.", "remarks": ["Cell 1 gave no response to a field. Its gap in r²SCAN is under 0.25 eV on the spectrum's finer mesh, which is too narrow for a finite field, and its response is left out.", "Cell 2 gave no response to a field. The electrons didn't reach self-consistency.", "HSE06's highest filled and lowest empty levels at Γ may be a defect's.", "HSE06's shift is how much further apart it puts the six levels on each side of the gap, on average, than r²SCAN does.", "Tauc's line is fitted to the cells' mean r²SCAN spectrum of independent electrons, raised by HSE06's shift, where α is 100,000 to 400,000 cm⁻¹.", "The cells that have a spectrum have a mean density of 5.520 g/cm³."]}, "run_times": ["melt and quench on a learned NEP in LAMMPS, and an anneal on PET-MAD-S 1.6, 6 runs (100 atoms): 793 to 843 s each on 4 vCPUs (AMD EPYC, Intel Xeon).", "r²SCAN+rVV10 relaxation in VASP, 6 runs (100 atoms): 582 to 1,592 s each on 16 vCPUs (AMD EPYC).", "r²SCAN response to a field in VASP, 3 runs (100 atoms): 1,506 to 3,142 s each on 16 vCPUs (AMD EPYC, Intel Xeon).", "r²SCAN+rVV10 force constants in VASP, 3 runs (100 atoms): 389 to 1,102 s each on 16 vCPUs (AMD EPYC, Intel Xeon).", "r²SCAN+rVV10 elastic constants in VASP, 6 runs (100 atoms): 671 to 947 s each on 16 vCPUs (AMD EPYC, Intel Xeon).", "HSE06 levels in VASP, 4 runs (100 atoms): 170 to 463 s each on 16 vCPUs (AMD EPYC, Intel Xeon).", "r²SCAN optical spectrum in VASP, 4 runs (100 atoms): 424 to 1,229 s each on 16 vCPUs (AMD EPYC, Intel Xeon).", "r²SCAN response to a field in VASP, with no result: 4,838 s on 16 vCPUs (Intel Xeon)."]}